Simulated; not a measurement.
{"formula": "Rb2Cr2GeSe6", "space_group": "C2/m", "property": "effective masses", "method": {"name": "r²SCAN+rVV10 without spin–orbit coupling or phonons, as the bare bands' conductivity masses, averaged over each edge's carriers at 300 K", "program": "The DFT code and BoltzTraP2 26.3.1", "known_error": "We have no test on magnets, whose masses depend strongly on the functional."}, "notes": ["A carrier's mass is the harmonic mean over directions.", "The distance to the next band is the least at one k-point, among the states within 0.1 eV of the edge.", "The masses are averaged over magnetic domains.", "The moments are held in their order, which a real crystal may have lost at 300 K. Another order, even of nearly the same energy, can halve or double a heavy mass.", "The remaining notes are on the crystal's structure and ground state.", "Without a U, the gap in r²SCAN+rVV10 of a compound with moments on an open d shell can be several times too narrow.", "r²SCAN+rVV10 can choose the wrong magnetic order, or give one to a crystal that really has none."], "caution": "The crystal's structure or ground state is in some doubt; see the notes after the results.", "structure": {"cell": {"a": 6.408, "b": 11.185, "c": 8.296, "beta": 105.34}, "sites": [["Rb", "4g", 0, 0.1666, 0], ["Cr", "4h", 0, 0.3321, 0.5], ["Ge", "2c", 0, 0, 0.5], ["Se", "4i", 0.279, 0, 0.3278], ["Se", "8j", 0.2277, 0.1662, 0.6738]], "relaxed_in": "r²SCAN+rVV10", "starting_structure": "a calculated one from the Alexandria database"}, "values": {"electron_mass_mₑ": 1.5, "electron_masses_by_direction_mₑ": {"along b": 1.0, "at 2° from a": 1.1, "at 2° from the normal to the ab plane": 11}, "electron_density_of_states_mass_mₑ": 3.0, "effective_density_of_conduction_states_at_300_K_per_cm3": 1.3e+20, "distance_to_the_next_conduction_band_of_its_spin_eV": 0.1, "hole_mass_mₑ": 0.93, "hole_masses_by_direction_mₑ": {"along a": 0.55, "along b": 0.73, "normal to the ab plane": 34}, "hole_density_of_states_mass_mₑ": 1.9, "effective_density_of_valence_states_at_300_K_per_cm3": 6.6e+19, "distance_to_the_next_valence_band_of_its_spin_eV": 0.0}, "ground_state": {"method": "r²SCAN+rVV10", "program": "dft", "energy_above_hull_meV_per_atom": 58, "magnetic_order": "antiferromagnetic"}, "notes_on_the_results": {"notes": ["The magnetic cell is twice as large as the crystal's primitive cell. That folds the bands, so the next band can be the same one, brought from another wavevector.", "The remaining notes are on the crystal's structure and ground state.", "In its magnetic order, a distortion strains the crystal by up to 0.3% and shifts atoms by up to 0.01 Å, which is averaged out in the structure that is given."]}, "run_times": {"this_property": ["r²SCAN+rVV10 single point with band energies, 7 runs (22 atoms, 72 k-points, spin-polarised): from 34 s (bands at 2 k-points) to 4.1 min (bands at 320 k-points) on 16 vCPUs (Intel Xeon), summing to 17 min.", "BoltzTraP2, band interpolation and Boltzmann transport (22 atoms, 10 bands, 608 irreducible k-points): 26 s on 4 vCPUs (AMD EPYC).", "Together these used 4.6 vCPU-hours."]}}